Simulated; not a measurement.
{"material": "Ce(001) on HfC(001) (rock salt structure)", "family": "metal films on conducting carbides and nitrides", "design": {"metal": "Ce(001)", "substrate": "HfC(001)"}, "interface": "Ce(001) on HfC(001) (rock salt structure)", "metal_structure": "fcc", "model": "A clean film on a clean face, at 0 K. It is strained to a common cell with at least six of its atoms to a layer, and never to a smaller one or a multiple of that, even where the two lattices match, so it usually meets the face at many different sites. The work of adhesion is the work to part them, or twice the metal's surface energy if that is less. The contact angle follows from it by the Young–Dupré equation.", "method": "r²SCAN+rVV10 with PAW at 450 eV, in the DFT code. The learned potential PET-MAD searched for the face's reconstruction and the film's placing, and DFT relaxed the lowest that it found, with the ceramic's lower half held and the film's outer layers rigid. There is no dipole correction. Each material's crystal and surface energy, and an insulator's band edges, were calculated once beforehand, and aren't among this design's timed runs.", "check_against_measurements": {"summary": "The work of adhesion was compared with published wetting, mostly read at second hand (Samsonov 1980, Xiao 1996, Nicholas 1998, Frage 2002, and others). Nearly all is of liquid drops, whose works were divided by 0.78, the median ratio of the liquids' measured tensions to the calculated surface energies. Only six pairs on these crystals were scored, too few for a verdict. Changes between Ag, Cu, Co and Ni on TiN were 0.89 J/m² off, against 1.68 for predicting none. The one change of substrate was 2.7 J/m² off, against a single doubtful angle for Co on ZrN, so the least change is supported only for a change of metal. On TiN and TiC, Ag, Cu, Co and Sn came out 0.5 to 1.2 J/m² too high. Pairs that reacted in the laboratory or were disputed were left out, though some are allowed here, such as Co on TiC. The angle was not scored, and the height is unchecked. Those six are all on the rock salt structure. Two that were found later, Cu on Mo₂C and Ag on Ti₂SnC, were missed by 0.1 and 0.2 J/m². The second was calculated to wet fully, so its value is just twice silver's surface energy. The other structures are unchecked, as are films of Sb, Bi and compounds.", "properties": {"work of adhesion": {"bar": "missed, with an error in a change of 1.30 J/m² where at most 0.45 was allowed, on 4 independent changes where 8 were needed", "least_change_taken_as_resolved": "1.5 J/m²"}}}, "caution": "Some of these results are doubtful; see the notes after them.", "work_of_adhesion_J_per_m2": 2.68, "work_to_part_J_per_m2": 2.68, "work_to_part_before_sides_relax_J_per_m2": 2.95, "work_to_part_by_PET_MAD_J_per_m2": 2.33, "given_back_as_sides_relax_J_per_m2": {"film": 0.22, "ceramic": 0.04}, "contact_angle_degrees": 33, "metal_surface_energy_J_per_m2": 1.46, "ceramic_surface_energy_mean_of_both_faces_J_per_m2": 2.18, "first_layer_above_highest_ceramic_atom_angstrom": 2.47, "first_layer_to_nearest_ceramic_atom": {"Ce–C": {"least_angstrom": 2.49, "mean_angstrom": 2.56, "film_atoms": 11, "film_atoms_near_the_least": 11, "near_means_within_angstrom": 0.35}, "Ce–Hf": {"least_angstrom": 3.35, "mean_angstrom": 3.42, "film_atoms": 11, "film_atoms_near_the_least": 11, "near_means_within_angstrom": 0.35}}, "in_the_top_angstrom_of_a_cell_of_the_bare_face": "1 C and 1 Hf", "area_angstrom2": 117.9, "film_principal_strains": [0.0487, -0.0424], "angle_as_laid_between_film_shortest_in_plane_bond_and_face_shortest_repeat_degrees": 37.9, "k_mesh": [4, 2, 1], "registry": "Every atom of the first layer ends atop one C of the ceramic, within 0.35 Å sideways.", "structure_relaxed_by_PET_MAD": {"cell_angstrom": [[3.274, 6.548, 0.0], [-13.096, 9.822, 0.0], [0.0, 0.0, 27.691]], "elements": ["C", "C", "C", "C", "C", "C", "C", "C", "C", "C", "C", "Hf", "Hf", "Hf", "Hf", "Hf", "Hf", "Hf", "Hf", "Hf", "Hf", "Hf", "C", "C", "C", "C", "C", "C", "C", "C", "C", "C", "C", "Hf", "Hf", "Hf", "Hf", "Hf", "Hf", "Hf", "Hf", "Hf", "Hf", "Hf", "C", "C", "C", "C", "C", "C", "C", "C", "C", "C", "C", "Hf", "Hf", "Hf", "Hf", "Hf", "Hf", "Hf", "Hf", "Hf", "Hf", "Hf", "C", "C", "C", "C", "C", "C", "C", "C", "C", "C", "C", "Hf", "Hf", "Hf", "Hf", "Hf", "Hf", "Hf", "Hf", "Hf", "Hf", "Hf", "Ce", "Ce", "Ce", "Ce", "Ce", "Ce", "Ce", "Ce", "Ce", "Ce", "Ce", "Ce", "Ce", "Ce", "Ce", "Ce", "Ce", "Ce", "Ce", "Ce", "Ce", "Ce", "Ce", "Ce", "Ce", "Ce", "Ce", "Ce", "Ce", "Ce", "Ce", "Ce", "Ce", "Ce", "Ce", "Ce", "Ce", "Ce", "Ce", "Ce", "Ce", "Ce", "Ce", "Ce"], "positions_angstrom": [[-8.185, 11.459, 5.5], [-8.185, 14.733, 5.5], [-4.911, 8.185, 5.5], [-4.911, 11.459, 5.5], [-8.185, 8.185, 5.5], [-1.637, 4.911, 5.5], [-1.637, 8.185, 5.5], [-4.911, 4.911, 5.5], [-11.459, 11.459, 5.5], [1.637, 4.911, 5.5], [-1.637, 1.636, 5.5], [-9.822, 9.822, 5.581], [-9.822, 13.096, 5.581], [-6.548, 6.548, 5.581], [-6.548, 9.822, 5.581], [-6.548, 13.096, 5.581], [-3.274, 3.274, 5.581], [-3.274, 6.548, 5.581], [-3.274, 9.822, 5.581], [0.0, 0.0, 5.581], [-0.0, 3.274, 5.581], [-0.0, 6.548, 5.581], [-9.822, 9.822, 7.819], [-9.822, 13.096, 7.819], [-6.548, 6.548, 7.819], [-6.548, 9.822, 7.819], [-6.548, 13.096, 7.819], [-3.274, 3.274, 7.819], [-3.274, 6.548, 7.819], [-3.274, 9.822, 7.819], [0.0, 0.0, 7.819], [-0.0, 3.274, 7.819], [-0.0, 6.548, 7.819], [-8.185, 11.459, 7.819], [-8.185, 14.733, 7.819], [-4.911, 8.185, 7.819], [-4.911, 11.459, 7.819], [-8.185, 8.185, 7.819], [-1.637, 4.911, 7.819], [-1.637, 8.185, 7.819], [-4.911, 4.911, 7.819], [-11.459, 11.459, 7.819], [1.637, 4.911, 7.819], [-1.637, 1.637, 7.819], [-8.186, 11.455, 10.153], [-8.189, 14.73, 10.146], [-4.91, 8.186, 10.156], [-4.911, 11.458, 10.148], [-8.185, 8.184, 10.146], [-1.638, 4.91, 10.15], [-1.637, 8.184, 10.15], [-4.91, 4.912, 10.149], [-11.461, 11.458, 10.159], [1.637, 4.908, 10.156], [-1.637, 1.636, 10.158], [-9.824, 9.824, 10.105], [-9.823, 13.095, 10.106], [-6.546, 6.552, 10.104], [-6.546, 9.824, 10.104], [-6.549, 13.096, 10.106], [-3.272, 3.276, 10.108], [-3.272, 6.55, 10.105], [-3.271, 9.827, 10.105], [-0.002, 0.004, 10.108], [0.0, 3.275, 10.108], [0.002, 6.55, 10.11], [-9.825, 9.814, 12.504], [-9.822, 13.09, 12.531], [-6.551, 6.555, 12.504], [-6.544, 9.823, 12.53], [-6.548, 13.096, 12.499], [-3.276, 3.273, 12.519], [-3.273, 6.551, 12.53], [-3.271, 9.831, 12.51], [3.273, 6.55, 12.525], [-0.001, 3.276, 12.531], [0.003, 6.55, 12.506], [-8.186, 11.45, 12.354], [-8.191, 14.728, 12.341], [-4.9, 8.191, 12.353], [-4.908, 11.46, 12.344], [-8.181, 8.189, 12.34], [-1.639, 4.91, 12.351], [-1.641, 8.189, 12.348], [-4.904, 4.923, 12.348], [-11.454, 11.462, 12.358], [1.644, 4.905, 12.356], [-1.632, 1.64, 12.365], [-3.156, 9.933, 15.028], [-6.591, 13.151, 14.966], [-6.562, 16.219, 15.01], [-9.73, 16.337, 15.037], [-9.92, 19.701, 15.064], [-12.981, 22.916, 15.083], [-3.286, 13.099, 14.986], [-3.246, 16.353, 15.072], [-9.752, 13.067, 15.079], [-13.145, 16.327, 14.96], [-13.187, 19.666, 15.021], [-2.695, 8.284, 17.154], [-4.901, 10.781, 17.111], [-6.717, 13.173, 17.622], [-8.87, 15.626, 17.498], [-10.997, 18.03, 17.034], [-13.153, 20.246, 17.641], [-2.179, 12.843, 17.41], [-4.239, 15.207, 17.322], [-6.133, 17.786, 17.161], [-8.278, 20.18, 17.188], [-10.35, 22.426, 17.547], [-2.371, 10.64, 19.881], [-4.454, 13.021, 19.881], [-6.538, 15.402, 19.881], [-8.622, 17.783, 19.881], [-10.705, 20.164, 19.881], [-12.788, 22.545, 19.881], [-1.776, 15.104, 19.881], [-3.859, 17.485, 19.881], [-9.217, 13.318, 19.881], [-11.3, 15.7, 19.881], [-13.384, 18.081, 19.881], [-2.669, 8.407, 22.191], [-4.752, 10.788, 22.191], [-6.836, 13.17, 22.191], [-8.919, 15.551, 22.191], [-11.003, 17.932, 22.191], [-13.086, 20.313, 22.191], [-2.073, 12.872, 22.191], [-4.157, 15.253, 22.191], [-6.24, 17.634, 22.191], [-8.324, 20.015, 22.191], [-10.407, 22.397, 22.191]]}, "structure_relaxed_by_DFT": {"cell_angstrom": [[3.274, 6.548, 0.0], [-13.096, 9.822, 0.0], [0.0, 0.0, 27.691]], "elements": ["C", "C", "C", "C", "C", "C", "C", "C", "C", "C", "C", "Hf", "Hf", "Hf", "Hf", "Hf", "Hf", "Hf", "Hf", "Hf", "Hf", "Hf", "C", "C", "C", "C", "C", "C", "C", "C", "C", "C", "C", "Hf", "Hf", "Hf", "Hf", "Hf", "Hf", "Hf", "Hf", "Hf", "Hf", "Hf", "C", "C", "C", "C", "C", "C", "C", "C", "C", "C", "C", "Hf", "Hf", "Hf", "Hf", "Hf", "Hf", "Hf", "Hf", "Hf", "Hf", "Hf", "C", "C", "C", "C", "C", "C", "C", "C", "C", "C", "C", "Hf", "Hf", "Hf", "Hf", "Hf", "Hf", "Hf", "Hf", "Hf", "Hf", "Hf", "Ce", "Ce", "Ce", "Ce", "Ce", "Ce", "Ce", "Ce", "Ce", "Ce", "Ce", "Ce", "Ce", "Ce", "Ce", "Ce", "Ce", "Ce", "Ce", "Ce", "Ce", "Ce", "Ce", "Ce", "Ce", "Ce", "Ce", "Ce", "Ce", "Ce", "Ce", "Ce", "Ce", "Ce", "Ce", "Ce", "Ce", "Ce", "Ce", "Ce", "Ce", "Ce", "Ce", "Ce"], "positions_angstrom": [[-8.185, 11.459, 5.5], [-8.185, 14.733, 5.5], [-4.911, 8.185, 5.5], [-4.911, 11.459, 5.5], [-8.185, 8.185, 5.5], [-1.637, 4.911, 5.5], [-1.637, 8.185, 5.5], [-4.911, 4.911, 5.5], [-11.459, 11.459, 5.5], [1.637, 4.911, 5.5], [-1.637, 1.636, 5.5], [-9.822, 9.822, 5.581], [-9.822, 13.096, 5.581], [-6.548, 6.548, 5.581], [-6.548, 9.822, 5.581], [-6.548, 13.096, 5.581], [-3.274, 3.274, 5.581], [-3.274, 6.548, 5.581], [-3.274, 9.822, 5.581], [0.0, 0.0, 5.581], [0.0, 3.274, 5.581], [0.0, 6.548, 5.581], [-9.822, 9.822, 7.819], [-9.822, 13.096, 7.819], [-6.548, 6.548, 7.819], [-6.548, 9.822, 7.819], [-6.548, 13.096, 7.819], [-3.274, 3.274, 7.819], [-3.274, 6.548, 7.819], [-3.274, 9.822, 7.819], [0.0, 0.0, 7.819], [0.0, 3.274, 7.819], [0.0, 6.548, 7.819], [-8.185, 11.459, 7.819], [-8.185, 14.733, 7.819], [-4.911, 8.185, 7.819], [-4.911, 11.459, 7.819], [-8.185, 8.185, 7.819], [-1.637, 4.911, 7.819], [-1.637, 8.185, 7.819], [-4.911, 4.911, 7.819], [-11.459, 11.459, 7.819], [1.637, 4.911, 7.819], [-1.637, 1.637, 7.819], [-8.182, 11.453, 10.135], [-8.188, 14.732, 10.115], [-4.909, 8.188, 10.152], [-4.911, 11.456, 10.138], [-8.177, 8.187, 10.138], [-1.627, 4.91, 10.138], [-1.633, 8.185, 10.132], [-4.908, 4.917, 10.12], [-11.46, 11.462, 10.144], [1.635, 4.91, 10.158], [-1.633, 1.638, 10.155], [-9.818, 9.821, 10.099], [-9.825, 13.095, 10.099], [-6.546, 6.552, 10.101], [-6.544, 9.82, 10.098], [-6.544, 13.091, 10.102], [-3.267, 3.272, 10.106], [-3.267, 6.551, 10.1], [-3.274, 9.826, 10.1], [-0.004, 0.004, 10.107], [0.002, 3.275, 10.107], [0.004, 6.547, 10.11], [-9.821, 9.819, 12.475], [-9.818, 13.095, 12.497], [-6.544, 6.554, 12.499], [-6.541, 9.817, 12.565], [-6.544, 13.092, 12.453], [-3.27, 3.278, 12.471], [-3.265, 6.552, 12.49], [-3.268, 9.829, 12.483], [3.276, 6.548, 12.502], [0.005, 3.272, 12.572], [0.005, 6.554, 12.529], [-8.176, 11.443, 12.354], [-8.185, 14.728, 12.307], [-4.896, 8.193, 12.374], [-4.909, 11.456, 12.361], [-8.18, 8.183, 12.362], [-1.63, 4.902, 12.359], [-1.64, 8.2, 12.347], [-4.897, 4.927, 12.322], [-11.454, 11.459, 12.361], [1.639, 4.906, 12.394], [-1.636, 1.634, 12.393], [-2.969, 10.017, 15.029], [-6.741, 13.243, 14.954], [-6.71, 16.079, 15.013], [-9.504, 16.314, 15.011], [-9.912, 19.584, 15.23], [-12.895, 22.772, 15.063], [-3.276, 12.909, 14.984], [-3.235, 16.497, 15.194], [-9.566, 12.997, 15.002], [-13.342, 16.457, 15.023], [-13.295, 19.864, 14.989], [-3.416, 8.23, 17.142], [-5.173, 10.746, 17.454], [-6.936, 13.122, 17.609], [-9.036, 15.69, 17.598], [-10.949, 18.156, 17.455], [-13.323, 20.152, 17.683], [-2.48, 12.772, 17.531], [-4.394, 15.165, 17.405], [-6.355, 17.868, 17.111], [-8.264, 20.483, 17.249], [-10.487, 22.464, 17.668], [-2.612, 10.591, 19.83], [-4.695, 12.972, 19.83], [-6.778, 15.353, 19.83], [-8.862, 17.734, 19.83], [-10.946, 20.116, 19.83], [-13.029, 22.497, 19.83], [-2.016, 15.056, 19.83], [-4.1, 17.437, 19.83], [-9.457, 13.27, 19.83], [-11.541, 15.651, 19.83], [-13.624, 18.032, 19.83], [-2.909, 8.359, 22.14], [-4.993, 10.74, 22.14], [-7.076, 13.121, 22.14], [-9.16, 15.502, 22.14], [-11.243, 17.883, 22.14], [-13.327, 20.264, 22.14], [-2.314, 12.823, 22.14], [-4.397, 15.205, 22.14], [-6.481, 17.586, 22.14], [-8.564, 19.967, 22.14], [-10.648, 22.348, 22.14]]}, "notes_on_the_results": {"warnings": ["The first layer's atoms have moved sideways against one another by 1.4 Å in rms, so that layer has turned or rearranged under the rest of the film, and the results are for that structure. In PET-MAD this placing takes 2.33 J/m² to part, against a median of 2.32 for all 16.", "Relaxed from where they part, the two sides would give 2.78 J/m². The work to part is less, since a side lies lower when it's relaxed as it was first made."]}, "run_times": ["search of a film's placings with PET-MAD (132 atoms): 86 s on 16 vCPUs (AMD EPYC).", "r²SCAN+rVV10 relaxation of a slab, 8 runs (44 to 132 atoms): 1,757 to 6,253 s each on 16 vCPUs (AMD EPYC, Intel Xeon).", "r²SCAN+rVV10 relaxation of a slab, 2 runs (88 atoms): 200 to 328 s each on 16 vCPUs (Intel Xeon)."]}